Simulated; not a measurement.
{"formula": "RbAg2F4", "space_group": "C2/c", "property": "magnetic ordering temperature, exchange couplings and magnons", "method": {"name": "r²SCAN fit to collinear orders' energies, with a classical Monte Carlo", "program": "The DFT code and UppASD 6.0.2", "known_error": "Our tests had too few crystals with such spins to give its error."}, "notes": ["These values belong to the calculated collinear order, which may well not be the real one, and another order would have others.", "The couplings are from the energies of collinear orders, with the relaxed crystal held. 19 runs were made, in cells of up to 56 atoms. The k-meshes have 24 to 45 points.", "The Curie–Weiss temperature is much rougher than an ordering temperature, and can have the wrong sign where couplings compete.", "With the same couplings, quantum spins S would have mean-field and Curie–Weiss temperatures (S + 1)/S times as large as these classical ones.", "An element's sites are numbered as they come in the structure.", "The remaining notes are on the crystal's structure and ground state.", "r²SCAN can choose the wrong magnetic order, or give one to a crystal that really has none."], "caution": "Some of these results are doubtful; see the notes after them.", "structure": {"cell": {"a": 8.715, "b": 11.734, "c": 6.057, "beta": 128.9}, "sites": [["Rb", "4e", 0, 0.38, 0.25], ["Ag", "4a", 0, 0, 0], ["Ag", "4c", 0.25, 0.25, 0], ["F", "8f", 0.1134, 0.1836, 0.5942], ["F", "8f", 0.2126, 0.4176, 0.8501]], "relaxed_in": "r²SCAN", "starting_structure": "a calculated one from the Alexandria database"}, "values": {"neel_temperature_K": null}, "ground_state": {"method": "r²SCAN", "program": "dft", "energy_above_hull_meV_per_atom": 45, "magnetic_order": "antiferromagnetic", "kind_of_order_is_decided_in_this_method": false}, "notes_on_the_results": {"notes": ["The fit is too poor for any of the figures below to be given as a value. Such a misfit comes from couplings of more than two spins, from orbitals that are filled differently in different orders, or from longer couplings than could be fitted.", "They are fitted to E = −Σ J e·e over pairs of unit vectors, so a positive J favours parallel spins. There are 7 couplings, out to 7.3 Å, which take in those of longer bonds. Of the couplings, 5 are too small to tell from none, and taken as none. The fit has no separate term for one bond within that reach, at 7.31 Å, so its coupling is either missing or taken in by others. The fit misses the energies by 1.1 meV per spin, where those energies span 11 meV per spin. The spins are Ag2 1.0 μB, by the orders' net moments. Divalent silver is like divalent copper, for which KCuF₃ came out over four times too warm, and it has hardly been tested here.", "The chief couplings in meV, each with the first atom's number of such neighbours and how their spins lie: Ag2–Ag2 −2.61 (2 at 3.40 Å, half opposed), −1.60 (2 at 7.31 Å, parallel).", "All of one atom's couplings add up to: Ag2 −3.20 meV. In such a sum each counts as positive where it favours this order. In the model, parallel spins lie 2.6 meV per spin above this order, with the structure held.", "Cooled in UppASD, the model ends in another collinear order, 5.8 meV per spin below this order. In that state the Ag2–Ag2 pairs at 3.40 Å that are parallel in this order have a mean cosine of −1.00, and the Ag2–Ag2 pairs at 7.31 Å that are parallel in this order have a mean cosine of −1.00.", "In a classical Monte Carlo (UppASD) the cooled state orders at 20 K, against 33 K in mean field. That state isn't the collinear order that was calculated. The Curie–Weiss temperature is −33 K for these classical spins.", "The remaining notes are on the crystal's structure and ground state.", "The crystal's relaxation began in space group I4_1/a with 14 atoms in the primitive cell, and didn't keep that symmetry.", "Against the structure on which the magnetic orders were first compared, the lowest one's relaxation strains the crystal by up to 8.0% and shifts atoms by up to 0.13 Å.", "Without a U, the gap in r²SCAN of a compound with moments on an open d shell can be several times too narrow."]}, "run_times": {"this_property": ["r²SCAN single point, 19 runs (spin-polarised): from 23 s (28 atoms, 45 k-points) to 3.0 min (56 atoms, 24 k-points) on 16 vCPUs, summing to 27 min.", "UppASD, classical Heisenberg Monte Carlo temperature scan with the model's ground state (4 spins and 8 couplings per cell, supercells of some thousands of spins): 20 s on 16 vCPUs (Intel Xeon).", "Together these used 7.3 vCPU-hours."]}}